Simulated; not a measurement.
{"formula": "Li2TiGeO5", "space_group": "P4/nmm", "property": "the electronic permittivity and Born charges in a chosen functional, on the same structure", "method": {"name": "the electrons' response, starting from the crystal as relaxed in r²SCAN", "program": "our DFT code", "settings": {"functional": "r2scan"}, "run_in": "r²SCAN", "as_run": ["Our DFT code calculated the response to a field by perturbation theory in r²SCAN, on the structure from r²SCAN."], "by_quantity": ["birefringence: r²SCAN, on the structure from r²SCAN, of the electrons alone, at long wavelengths; in size", "electronic permittivity: r²SCAN, on the structure from r²SCAN", "refractive index: r²SCAN, on the structure from r²SCAN, of the electrons alone, at long wavelengths"], "in_general": "Perturbation theory in the chosen functional, with no U, gives the electrons' response to a uniform field, with local fields and exchange and correlation. The structure and magnetic order stay the ground state's, so a difference between functionals is the electrons' alone. Against about 20 crystals' measurements, the mean permittivity in PBEsol was typically 10% high, in r²SCAN 4% high and in HSE06 2% off, more at narrow gaps. Our DFT code, or in a repeat VASP, gives the permittivity and the Born charges, and our own scripts impose the crystal's symmetry and the charges' sum rule, and take square roots for the indices."}, "notes": ["Our DFT code calculated the response to a field by perturbation theory in r²SCAN, on the structure from r²SCAN."], "structure": {"origin_choice": 2, "cell": {"a": 6.603, "c": 4.432}, "sites": [["Li", "4d", 0, 0, 0], ["Ti", "2c", 0.25, 0.25, 0.3914], ["Ge", "2b", 0.75, 0.25, 0.5], ["O", "2c", 0.25, 0.25, 0.7756], ["O", "8i", 0.25, 0.5367, 0.2662]], "relaxed_in": "r²SCAN", "starting_structure": "a calculated one from the Materials Project"}, "values": {"electronic_permittivity_in_r²SCAN": 3.5, "refractive_index_in_r²SCAN": 1.87, "birefringence_in_r²SCAN": 0.082}, "notes_on_the_results": {"notes": ["Electronic permittivity ε∞, with the ions held: 3.60 in the plane of a and b and 3.29 along c, with a mean of 3.50. Well below the gap and above the vibrations, the mean gives a refractive index of 1.870, and the birefringence is 0.082, with the lower index for a field along c.", "Born charges in e, as means over directions: Li +1.14 (principal values +0.97, +1.08 and +1.36), Ti +4.21 (principal values +3.49, +4.57 and +4.57), Ge +3.44 (principal values +2.36, +3.97 and +3.97), O1 −1.74 (principal values −3.04, −1.09 and −1.09), O2 −2.04 (principal values −3.32, −1.45 and −1.37)."]}, "run_times": {"this_calculation": ["Our DFT code, r²SCAN single point (18 atoms, 48 k-points): 5 s on 4 vCPUs (AMD EPYC).", "Our DFT code, r²SCAN DFPT permittivity and Born charges with their ground state (18 atoms, 48 k-points, further k-points of its own for the field's response): 8 s on 16 vCPUs (AMD EPYC).", "Together these used 2.5 vCPU-minutes."]}}